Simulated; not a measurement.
{"formula": "Cs2IrCl6", "space_group": "Fm-3m", "property": "Mössbauer parameters", "of": {"nucleus": "193Ir"}, "method": {"name": "r²SCAN+rVV10", "program": "dft", "known_error": "These runs use the DFT code's usual PAW data, as the ground state did."}, "notes": ["The hyperfine field rests on the calculated magnetic order, leaves out its orbital and dipolar parts, which can be as large, and isn't given as a value. It has hardly been tested at this nucleus, and may be several times off.", "Spin–orbit coupling is left out, which can move the gradients at and beside Ir. In our tests it moved some heavy elements' by next to nothing, and Bi's in Bi₂Se₃ by over half.", "The gradients are those of the magnetic state, whose order, uneven filling of the orbitals or slight distortion can give a site a gradient or an asymmetry that the structure's symmetry forbids.", "The gradient at Ir depends on how its open d shell is filled, which spin–orbit coupling, left out here, can change. In our tests on four salts of Fe with nearly degenerate d orbitals, the splittings were mostly 1.6 to 3 times too large.", "The remaining notes are on the crystal's structure and ground state.", "Without a U, the gap in r²SCAN+rVV10 of a compound with moments on an open d shell can be several times too narrow.", "The magnetic orders were compared without spin–orbit coupling, which is strong on Ir, and can change which is lowest.", "r²SCAN+rVV10 can choose the wrong magnetic order, or give one to a crystal that really has none."], "caution": "The crystal's structure or ground state is in some doubt; see the notes after the results.", "values": {"sites": {"Ir": {"isomer_shift_mm_per_s": -1.06, "quadrupole_splitting_mm_per_s": 5.51, "Vzz_1e21_V_per_m2": 35.7, "asymmetry": 0, "Vzz_axis": "along ⟨111⟩", "contact_hyperfine_field_T": null}}}, "structure": {"cell": {"a": 10.111}, "sites": [["Cs", "8c", 0.25, 0.25, 0.25], ["Ir", "4a", 0, 0, 0], ["Cl", "24e", 0.231, 0, 0]], "relaxed_in": "r²SCAN+rVV10", "starting_structure": "a calculated one from the Materials Project"}, "ground_state": {"method": "r²SCAN+rVV10", "program": "dft", "energy_above_hull_meV_per_atom": 0, "magnetic_order": "ferromagnetic", "kind_of_order_is_decided_in_this_method": false}, "notes_on_the_results": {"notes": ["The parameters are for atoms at rest. Velocities are for the γ ray of 73 keV. The splitting has the sign of eQVzz, for the ground level's tabulated quadrupole moment Q of +751 mb (Stone, IAEA, INDC(NDS)-0833, 2021).", "At Ir the calculation gives a contact hyperfine field of −24.9 T, counted as positive along the crystal's net spin moment.", "The isomer shift is against Ir metal, from the density at the nucleus by a straight line that is fitted to the measured shifts of 7 sites. So few sites make the known error itself unsure, and five of them are complex ions, which we calculated in salts of our own choice.", "The structure's symmetry would allow no gradient at Ir, but the calculated crystal lies slightly off that symmetry, by too little to be shown.", "The remaining notes are on the crystal's structure and ground state.", "A distortion to a lower symmetry strains the crystal by up to 0.3%, which is averaged out in the structure that is given.", "We don't give the band gap with spin–orbit coupling, which is in doubt."]}, "run_times": {"this_property": ["r²SCAN+rVV10 single point with electric field gradients (9 atoms, 196 k-points, spin-polarised): 31 s on 4 vCPUs (Intel Xeon)."]}}